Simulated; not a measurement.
{"formula": "CaSiN2", "space_group": "Pbca", "property": "point defect", "of": {"defect": "interstitial Ca"}, "method": {"name": "r²SCAN supercell at one k-point, searched from several starting structures in PBEsol, corrected for its size, and set against HSE06's band edges", "program": "VASP 6.6.1, with our DFT code for the band edges and the permittivity, and pydefect 0.10.1 for the correction", "known_error": "This sort of defect wasn't checked systematically, but donors' levels deeper than 0.1 eV were 0.4 eV from measured ones on average, and anion vacancies' 0.6 eV; formation energies were 0.5 eV off for Schottky and Frenkel pairs, nearly all in halides, and a like calculation of neutral oxygen vacancies was 0.8 eV off."}, "notes": ["Charges from +2 to −2 were calculated, in a supercell of 128 atoms whose images lie 10.2 Å apart. There, at one mean-value k-point, away from Γ, VASP relaxed twelve defect structures with PBEsol, and then, with r²SCAN, the best at each charge that the defect held. A relaxation stops, often at its first step in the second functional, once it is predicted to gain under 4 meV more in the first or 8 meV in the second, and that gain is counted. One that runs out of steps may have up to 50 meV left. The size correction (after Kumagai and Oba) uses a static permittivity of 10.9 to 17.4 by axis.", "Each charge's spin was chosen at a k-point that splits degenerate levels, and in PBEsol unless another came close there, so a higher one may be the true one. Only its likeliest places were calculated, so a lower one may have been missed. Only the nearest neighbours are listed, so longer bonds may be left out.", "The remaining notes are on the crystal's structure and ground state.", "A real form can lie above another if it is made at high pressure or temperature. DFT can also misrank two forms, as r²SCAN puts rutile above anatase, and hcp Co above bcc.", "The gap in r²SCAN is typically 20 to 30% too narrow, by our tests."], "caution": "Some of these results are doubtful; see the notes after them.", "structure": {"cell": {"a": 5.121, "b": 10.196, "c": 14.788}, "sites": [["Ca", "8c", 0.1521, 0.2257, 0.1875], ["Ca", "8c", 0.241, 0.509, 0.5651], ["Si", "8c", 0.1837, 0.23, 0.4373], ["Si", "8c", 0.2272, 0.5163, 0.812], ["N", "8c", 0.0949, 0.5232, 0.2156], ["N", "8c", 0.1486, 0.7231, 0.0354], ["N", "8c", 0.1953, 0.5732, 0.4091], ["N", "8c", 0.2234, 0.1799, 0.8382]], "relaxed_in": "r²SCAN", "starting_structure": "a measured one from the Crystallography Open Database"}, "values": {"stable_charges": null, "transition_levels": null, "formation_energy_with_fermi_level_at_valence_band_top_eV": null, "formation_energy_with_fermi_level_in_mid_gap_eV": null}, "ground_state": {"method": "r²SCAN", "program": "our DFT code", "energy_above_hull_meV_per_atom": 14, "magnetic_order": "none"}, "notes_on_the_results": {"notes": ["The band edges are HSE06's, by our DFT code, 4.7 eV apart. Aligned by the mean electrostatic potential, HSE06's valence-band top lies 0.59 eV below r²SCAN's, and its conduction-band bottom 0.15 eV above r²SCAN's, whose gap is 4.01 eV with the supercell's settings. Unless it is said below, a deep level stays put while those edges move, so its depth changes by that edge's shift.", "The defect's levels aren't settled, since at a charge of 0 the whole cell rearranged. Started from the same rearrangement, the perfect supercell gains nothing that matters in PBEsol, so the rearrangement is the defect's own, and reaches too far for this cell.", "The study goes on without counting those runs of the defect, so none of the numbers below is settled. As the Fermi level rises through the gap, the defect's charge goes from +2 to +1, then −1. (+2/+1) lies 3.47 eV above the valence-band top and 1.28 eV below the conduction-band bottom. (+1/−1) lies 4.11 eV above the valence-band top and 0.64 eV below the conduction-band bottom. It takes more than one electron at once (negative U), and there the charge 0 lies 0.11 eV higher.", "At a charge of +2, it has 5 N at 2.28 to 2.69 Å, 2 Ca at 2.59 to 2.62 Å and 2 Si at 2.62 to 2.70 Å, and one Ca atom has moved 1.0 Å away from it. At a charge of +1, with one unpaired electron and 64% of the atoms' spin on two Ca, it has 6 N at 2.36 to 2.86 Å, 2 Ca at 2.50 to 2.65 Å and 3 Si at 2.69 to 2.85 Å, and one Ca atom has moved 1.0 Å away from it. At a charge of −1, with one unpaired electron and 59% of the atoms' spin on three Ca, it has 5 N at 2.20 to 2.57 Å, 1 Si at 2.43 Å and 1 Ca at 2.60 Å, and one Ca atom has moved 1.2 Å away from it.", "Formation energy, not settled: 4.36 eV with the Fermi level in mid-gap (−0.38 eV at the valence-band top and 6.55 eV at the conduction-band bottom), under the conditions of growth that favour the defect most, with a chemical potential, counted from the element at 0 K, of −0.51 eV for Ca, in equilibrium with solid Ca₅Si₂N₆ from the Materials Project and solid CaSi from the Materials Project. Under the conditions that favour it least, it costs 1.32 eV more. Where the energy is below zero, the defect would form until it had moved the Fermi level.", "At a charge of +1 the defect can capture a hole from the valence-band top, which frees 3.47 eV. Its luminescence isn't settled, since its levels aren't, so these numbers are only for information. The atoms then move, by 2.6 amu^½ Å in mass-weighted distance, and give 0.74 eV to phonons, so the emission peaks at 2.73 eV. Of that relaxation, 0.25 eV is the correction for the cell's size, mostly for the ions' polarisation beyond it. The motion and its forces are only those within the cell. By the forces that set off that motion, the phonons' mean energy is 61 meV, and so the Huang–Rhys factor is 12. That makes the band 0.50 eV wide at half its height in the cold, and 0.55 eV at 300 K. The two states' parabolas cross 2.5 eV up, which is the classical barrier to capture without light. Any error in HSE06's gap passes into these energies.", "At a charge of 0 at least one starting structure didn't settle, or rearranged the whole cell, and is left out. The spin isn't settled, since with three unpaired electrons the charge of −1 lies only about 0.14 eV higher than with one. At a charge of −1 the defect has more electrons than its kind usually holds. The extra electrons may be trapped on the host's atoms beside it, and no run shows whether they would be lower if trapped far away.", "These further numbers aren't settled. Another state at a charge of 0 isn't counted, since the whole cell rearranged. If it is counted, then by r²SCAN's own states, at +2, +1, 0, −1 and −2, (+1/0) lies 1.10 eV below the conduction-band bottom, and (0/−1) lies 0.18 eV below the conduction-band bottom.", "The remaining notes are on the crystal's structure and ground state.", "The crystal lies 14 meV per atom above another structure of this formula, one from our own calculations in space group P2_12_12_1."]}, "run_times": {"this_property": ["Our DFT code, r²SCAN single point (64 atoms, 16 k-points): 15 s on 16 vCPUs (AMD EPYC).", "Our DFT code, HSE06 single point with band energies (64 atoms, 8 k-points, bands at 1 k-point): 3.4 min on 32 vCPUs (AMD EPYC).", "Our DFT code, r²SCAN single point with band energies (64 atoms, 30 k-points, bands at 4 k-points): 25 s on 16 vCPUs (AMD EPYC).", "Our DFT code, r²SCAN DFPT Γ-point phonons, permittivity and Born charges with their ground state (64 atoms, 16 k-points, further k-points of its own for the field's response): 5.7 min on 16 vCPUs (AMD EPYC).", "pydefect, finite-size charge corrections, 17 runs: 2 to 4 s each on 4 vCPUs (AMD EPYC), summing to 53 s.", "Its runs, timed or not, include those on the perfect crystal, and any on an element, but not those behind its hull of competing phases."]}}